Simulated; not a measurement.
{"formula": "Sc6PtAg5", "space_group": "Immm", "property": "plasma frequency and Fermi velocity", "method": {"name": "r²SCAN", "program": "The DFT code and BoltzTraP2 26.3.1", "known_error": "In our tests on 28 metals, its plasma frequencies missed the measured ones by 13% in the median and were mostly too high, most of all in the magnets Fe and FeSn, at 1.7 and 2.6 times the measured."}, "notes": ["BoltzTraP2 interpolated the bands from 2800 irreducible k-points. The sums over the Fermi surface are at 300 K, without spin–orbit coupling. The plasma frequency is Drude's, unscreened. All electrons are taken to have one mean free path λ, which isn't calculated. Correlations that make electrons heavier are left out."], "structure": {"cell": {"a": 4.782, "b": 6.819, "c": 14.333}, "sites": [["Sc", "4g", 0, 0.237, 0], ["Sc", "8l", 0, 0.2572, 0.3388], ["Pt", "2b", 0, 0.5, 0.5], ["Ag", "2c", 0.5, 0.5, 0], ["Ag", "4i", 0, 0, 0.1762], ["Ag", "4j", 0.5, 0, 0.3346]], "relaxed_in": "r²SCAN", "starting_structure": "a calculated one from the Alexandria database"}, "values": {"plasma_frequency_eV": 4.09, "rms_fermi_velocity_1e5_m_per_s": 4.37, "resistivity_times_mean_free_path_1e-16_ohm_m2": 13.5, "lowest_plasma_frequency_eV": 3.53, "highest_plasma_frequency_eV": 4.64, "resistivity_times_mean_free_path_along_best_axis_1e-16_ohm_m2": 10.8, "resistivity_times_mean_free_path_along_worst_axis_1e-16_ohm_m2": 17.3}, "ground_state": {"method": "r²SCAN", "program": "dft", "energy_above_hull_meV_per_atom": 11, "magnetic_order": "none"}, "notes_on_the_results": {"notes": ["The plasma frequency is 4.64 eV along b, 4.03 along a and 3.53 along c, with a root mean square of 4.09. On their own k-mesh, these sums have 0.65 states per eV and atom at the Fermi level.", "The resistivity times λ is 10.8 × 10⁻¹⁶ Ω m² along b, 13.9 along a and 17.3 along c, with a harmonic mean of 13.5."]}, "run_times": {"this_property": ["r²SCAN single point with band energies, 13 runs (12 atoms, 192 k-points): from 10 s (bands at 65 k-points) to 33 s (bands at 700 k-points) on 16 vCPUs (AMD EPYC), summing to 5.5 min.", "BoltzTraP2, band interpolation and Boltzmann transport, 5 runs (12 atoms, 10 bands): from 4 s (65 irreducible k-points) to 41 s (2,800 irreducible k-points) on 4 vCPUs (AMD EPYC), summing to 64 s.", "Together these used 93 vCPU-minutes."]}}